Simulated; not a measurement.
{"formula": "Y6PtSe3S2", "space_group": "C2/m", "property": "band gap", "method": {"name": "HSE06, without phonons or spin–orbit coupling, but for the values that name the coupling", "program": "dft", "known_error": "In our tests HSE06 closed several narrow gaps, of up to 0.3 eV, and an optical one of 0.75 eV. A zero can also be false where the real crystal has a lower symmetry."}, "notes": ["The calculation keeps the crystal's symmetry, so it could miss a gap that needs orbitals or charges to order, or atoms to pair."], "structure": {"cell": {"a": 17.741, "b": 3.974, "c": 8.176, "beta": 103.77}, "sites": [["Y", "4i", 0.1635, 0, 0.0931], ["Y", "4i", 0.1702, 0, 0.5724], ["Y", "4i", 0.4974, 0, 0.7639], ["Pt", "2a", 0, 0, 0], ["Se", "2c", 0, 0, 0.5], ["Se", "4i", 0.3306, 0, 0.1697], ["S", "4i", 0.3309, 0, 0.6627]], "relaxed_in": "r²SCAN", "starting_structure": "a calculated one from the Alexandria database"}, "values": {"band_gap_eV": 0.0, "band_gap_with_spin_orbit_eV": 0.0}, "ground_state": {"method": "r²SCAN", "program": "dft", "energy_above_hull_meV_per_atom": 14, "band_gap_eV": 0.0, "band_gap_with_spin_orbit_eV": 0.0, "magnetic_order": "none"}, "notes_on_the_results": {"notes": ["When HSE06 is made self-consistent with spin–orbit coupling, there is still no gap."]}, "run_times": {"this_property": ["HSE06 single point with band energies (12 atoms, 80 k-points, bands at 13 k-points): 45 s on 16 vCPUs (AMD EPYC).", "HSE06 single point (12 atoms, 80 k-points): 33 s on 16 vCPUs (AMD EPYC).", "r²SCAN+SOC single point with band energies (12 atoms, 108 k-points, with a search for the band edges over many further k-points): 51 s on 16 vCPUs (AMD EPYC).", "HSE06+SOC single point with band energies (12 atoms, 80 k-points, bands at 3 k-points): 4.2 min on 32 vCPUs (AMD EPYC).", "Together these used 2.8 vCPU-hours."]}}